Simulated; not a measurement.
{"formula": "CoPtBe2", "space_group": "Fm-3m", "property": "orbital make-up of the electronic states", "method": {"name": "r²SCAN, with Löwdin's projections of the states", "program": "our DFT code", "known_error": "In our tests on 61 crystals, our DFT code and VASP agreed within 0.05 eV on a centre and 1 point on a share nine times in ten, but another choice of orbitals often changes a share by 10 to 60% of itself, and typically moves a centre by 0.1 eV, or by 0.3 for an early metal's d and 0.7 for a metal's p."}, "notes": ["Our DFT code projects the states on free atoms' orbitals, made orthogonal by Löwdin's method, and our own script averages over energy, so counts and shares are approximate.", "A shell's centre is the mean energy of the middle 80% of its filled states, over all its element's atoms, and its marks are the means around their 10% and 90% points. Its count includes its share of the bonds, so a formally empty shell has one too.", "Energies are from the Fermi level, and states are counted down to −12 eV. A shell may have gaps between its marks, so its centre is a mean and needn't be a level. Weight in a distant band can pull a mark far out, and the centre too.", "Densities of states are of both spins, and are converged to about 5%, except beside narrow peaks and in dips. Those at the Fermi level are averaged over about 0.1 eV, so beside a steep edge they take in its tail.", "The rest of the states lies in shells that aren't named, such as most elements' outer s, or in no orbital, as between the atoms. Most metals' empty p shells aren't projected on, so their neighbours' counts and shares take in part of that weight.", "These states are calculated without spin–orbit coupling, which would split Pt 5d."], "caution": "The crystal's structure or ground state is in some doubt; see the notes after the results.", "structure": {"cell": {"a": 5.438}, "sites": [["Co", "4a", 0, 0, 0], ["Pt", "4b", 0.5, 0.5, 0.5], ["Be", "8c", 0.25, 0.25, 0.25]], "relaxed_in": "r²SCAN", "starting_structure": "a calculated one from the Materials Project"}, "values": {"filled_shells": {"Co 3d": {"electrons_per_atom": 7.8, "centre_eV": -1.78, "lower_mark_eV": -4.4, "upper_mark_eV": -0.7}, "Pt 5d": {"electrons_per_atom": 8.8, "centre_eV": -4.57, "lower_mark_eV": -6.4, "upper_mark_eV": -1.9}}, "states_at_the_fermi_level_per_eV_per_atom": 0.22, "mean_states_per_eV_per_atom_in_ranges_from_the_fermi_level": {"−1.5 to 0 eV": 0.79, "−0.3 to 0 eV": 0.24, "0 to 0.3 eV": 0.22, "0 to 1.5 eV": 0.33}, "shares_at_the_fermi_level_percent": {"Co 3d": 52, "Pt 5d": 12, "the rest": 36}, "states_at_the_fermi_level_per_eV_per_atom_of_its_element": {"Co 3d": 0.46, "Pt 5d": 0.11}}, "ground_state": {"method": "r²SCAN", "program": "our DFT code", "energy_above_hull_meV_per_atom": 0, "magnetic_order": "antiferromagnetic"}, "notes_on_the_results": {"notes": ["Within 1.5 eV of the Fermi level the density of states, per eV and atom and averaged over about 0.1 eV, is highest (1.34) at −1.10 eV. It stays above half of that from −2.53 to −0.63 eV, which reaches beyond those 1.5 eV. Within 1.5 eV of the Fermi level it is lowest (0.18) at +0.65 eV.", "The remaining notes are on the crystal's structure and ground state.", "Only some starts reach its moments, and DFT often gives such a metal moments that the real one lacks, so this one's may not be real."]}, "run_times": {"this_property": ["Our DFT code, r²SCAN single point with density of states, 2 runs (8 atoms, 11×11×11 k-mesh, 20×20×20 k-mesh for the density of states, spin-polarised): 25 to 30 s each on 16 vCPUs (Intel Xeon)."]}}